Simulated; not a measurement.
{"formula": "SrCo6S8", "space_group": "R-3", "property": "band gap", "method": {"name": "HSE06, without phonons or spin–orbit coupling", "program": "dft", "known_error": "In our tests on 44 magnetic insulators of 3d metals, HSE06 missed the measured gap, mostly an edge of absorption, by 0.7 eV on average, and was usually too wide."}, "notes": ["Whether the gap is direct is judged in the zone of the magnetic cell, which is twice as large as the crystal's primitive cell and folds its bands.", "HSE06 can open a false gap in a magnetic chalcogenide, pnictide or intermetallic compound of V, Cr, Fe, Co or Ni that is really a metal, or make a real gap far too wide: in one of our tests three times the measured one.", "The remaining notes are on the crystal's structure and ground state.", "Without a U, r²SCAN can turn an insulating sulfide or selenide with moments into a metal, as r²SCAN did GaV₄S₈ in our tests, though most such metals had no gap in HSE06 either.", "r²SCAN can give a metal moments that are too large, or that the real one lacks, and can choose the wrong order."], "caution": "Some of these results are doubtful; see the notes after them.", "structure": {"cell": {"a": 8.8, "c": 10.882}, "sites": [["Sr", "3a", 0, 0, 0], ["Co", "18f", 0.0159, 0.199, 0.3881], ["S", "6c", 0, 0, 0.2621], ["S", "18f", 0.029, 0.3935, 0.2472]], "relaxed_in": "r²SCAN", "starting_structure": "a calculated one from the Alexandria database"}, "values": {"band_gap_eV": 0.73, "gap_type": "indirect", "least_direct_gap_eV": 0.82}, "ground_state": {"method": "r²SCAN", "program": "dft", "energy_above_hull_meV_per_atom": 141, "band_gap_eV": 0.0, "magnetic_order": "antiferromagnetic"}, "notes_on_the_results": {"notes": ["HSE06's state is the lower of two that were found with the d or f orbitals filled differently, by 25 meV per atom.", "The moments change markedly in HSE06: one on Co is 1.76 μB, against 0.60 μB in r²SCAN.", "The structure was relaxed as a metal's, since r²SCAN leaves it no gap.", "The remaining notes are on the crystal's structure and ground state.", "In its magnetic order, a distortion shifts atoms by up to 0.01 Å, which is averaged out in the structure that is given."]}, "run_times": {"this_property": ["HSE06 single point with band energies, 3 runs (30 atoms, 3×3×3 k-mesh, spin-polarised): from 3.3 min to 7.6 min (both of those: bands at 16 k-points) on 32 vCPUs (Intel Xeon), summing to 16 min.", "PBEsol+U single point, 2 runs (30 atoms, 8 k-points, spin-polarised): 27 to 30 s each on 4 vCPUs (Intel Xeon).", "PBEsol+U search for the lowest filling of the orbitals (30 atoms, 8 k-points, spin-polarised, light settings): 17 min on 4 vCPUs (Intel Xeon).", "Together these used 9.6 vCPU-hours."]}}